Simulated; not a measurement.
{"formula": "PbBrCl", "space_group": "Pnma", "property": "Seebeck coefficient against doping and temperature", "of": {"carriers": "electrons"}, "method": {"name": "Boltzmann equation at a constant relaxation time, on HSE06's bands with spin–orbit coupling, as our own script fitted them to its levels and r²SCAN's", "program": "The DFT code and BoltzTraP2 26.3.1", "known_error": "In our only tests with gaps over 1 eV in r²SCAN, on three oxides and TiCoSb, whose gaps reach 2.2 eV, it fell short of all 14 measured coefficients, typically by a third. Our checks add no k-points between the lines that a note describes, so a value can occasionally be off by several times what they show, above all where many bands cross near an edge, as in a supercell."}, "notes": ["Each mass is that of one parabolic band with as many electrons and the same conductivity or Seebeck coefficient.", "The values without an axis are for grains of all orientations side by side.", "While one sign of carrier conducts, the coefficient depends on how the relaxation time changes with energy, and not on its length. The second set of values has scattering in proportion to the density of states, which in doped crystals missed measurements by more, nearly always falling short, and sometimes had the wrong sign.", "Doping only moves the Fermi level in the static crystal's bands, which is crude at 10²¹ per cm³. Phonon drag and polarons are left out, and whether the crystal can be so doped or so heated isn't calculated.", "The remaining notes are on the crystal's structure and ground state.", "Without spin–orbit coupling, the gap in r²SCAN+rVV10 of a halide of Tl or Pb is typically about 10% too narrow.", "With spin–orbit coupling a gap in r²SCAN+rVV10 is usually too narrow, so it needn't be nearer the real one than the gap without."], "caution": "Some of these results are doubtful; see the notes after them.", "values": {"net_doping_per_cm3": [1e+18, 1e+19, 1e+20, 1e+21], "seebeck_coefficient_microvolt_per_K": {"300 K": [-662, -464, -271, -104], "600 K": [-745, -547, -349, -159], "900 K": [-785, -587, -389, -194]}, "seebeck_coefficient_with_scattering_by_density_of_states_microvolt_per_K": {"300 K": [-598, -401, -211, -78], "600 K": [-704, -506, -311, -138], "900 K": [-758, -560, -363, -176]}, "seebeck_coefficient_by_axis_microvolt_per_K": {"a": {"300 K": [-646, -448, -257, -92], "600 K": [-734, -535, -338, -151], "900 K": [-785, -586, -389, -199]}, "b": {"300 K": [-657, -459, -265, -93], "600 K": [-736, -538, -341, -151], "900 K": [-778, -580, -382, -188]}, "c": {"300 K": [-709, -510, -315, -140], "600 K": [-779, -580, -382, -180], "900 K": [-800, -601, -402, -199]}}, "conductivity_over_relaxation_time_1e18_per_ohm_m_s": {"300 K": [0.014, 0.14, 1.4, 12], "600 K": [0.012, 0.12, 1.2, 11], "900 K": [0.011, 0.11, 1.1, 10]}, "conductivity_over_relaxation_time_by_axis_1e18_per_ohm_m_s": {"a": {"300 K": [0.013, 0.13, 1.2, 10], "600 K": [0.01, 0.099, 0.98, 8.6], "900 K": [0.0087, 0.087, 0.86, 8.0]}, "b": {"300 K": [0.022, 0.22, 2.2, 18], "600 K": [0.018, 0.18, 1.8, 16], "900 K": [0.016, 0.16, 1.5, 14]}, "c": {"300 K": [0.0065, 0.066, 0.68, 8.6], "600 K": [0.0081, 0.081, 0.82, 8.7], "900 K": [0.0082, 0.082, 0.82, 8.2]}}, "fermi_level_above_the_conduction_band_bottom_eV": {"300 K": [-0.13, -0.07, -0.01, 0.09], "600 K": [-0.32, -0.2, -0.08, 0.06], "900 K": [-0.54, -0.36, -0.17, 0.03]}, "conductivity_mass_in_electron_masses": {"300 K": [2.1, 2.1, 2.1, 2.3], "600 K": [2.3, 2.3, 2.4, 2.5], "900 K": [2.6, 2.6, 2.6, 2.8]}, "seebeck_mass_in_electron_masses": {"300 K": [3.7, 3.7, 3.8, 3.7], "600 K": [3.5, 3.5, 3.5, 3.3], "900 K": [3.2, 3.2, 3.2, 3.0]}, "highest_power_factor_over_relaxation_time_1e10_W_per_m_K2_s": {"300 K": 15, "600 K": 28, "900 K": 38}, "doping_at_that_power_factor_per_cm3": {"300 K": 5e+20, "600 K": 9e+20, "900 K": 1e+21}, "seebeck_coefficient_at_that_power_factor_microvolt_per_K": {"300 K": -145, "600 K": -171, "900 K": -194}, "gap_of_these_bands_eV": 3.7}, "structure": {"cell": {"a": 7.755, "b": 4.572, "c": 9.179}, "sites": [["Pb", "4c", 0.247, 0.25, 0.1045], ["Br", "4c", 0.4719, 0.25, 0.8318], ["Cl", "4c", 0.3585, 0.25, 0.4318]], "relaxed_in": "r²SCAN+rVV10", "starting_structure": "a calculated one from the Materials Project"}, "ground_state": {"method": "r²SCAN+rVV10", "program": "dft", "energy_above_hull_meV_per_atom": 0, "magnetic_order": "none"}, "notes_on_the_results": {"notes": ["The bands are r²SCAN's, corrected by a fit to HSE06's own levels at 38 k-points. Near the edges the fit misses a point that is left out of it by about 3 meV, on average.", "The bands have a gap of 3.70 eV, against a gap of 3.20 eV in r²SCAN with spin–orbit coupling.", "Within 0.3 eV of their bottom, the conduction bands have minima at Γ (one valley), at a point near k = (0.35, 0.24, 0) (4 valleys, 0.06 eV higher) and at a point near k = (0, 0.38, 0.5) (2 valleys, 0.23 eV higher). Here k is in the reciprocal axes of the conventional cell. Valleys with a barrier of under 15 meV between them count as one. Where two bands cross, the interpolation can make the crossing look like a valley.", "The sums count the calculated bands' states within 1.2 eV of the band edges, with BoltzTraP2's limit on the Fermi function's argument (fd._FD_XMAX) set to 60. For the second set, our script finds the mean squared velocity at each energy in bins of 0.005 meV, on up to eight randomly shifted k-meshes.", "BoltzTraP2 interpolated the bands from 828 k-points that symmetry leaves distinct, and misses further points near the edges by about 1 meV. The crystal's lattice planes lie up to 9.2 Å apart, so each k-point near a band edge was put on a line of 16 across the zone, at right angles to those planes. As a check, the sums were repeated with lines of half as many, and with a Fourier series that is smoother from one line to the next, each time with other random shifts. That changes the given tables of Seebeck coefficients and conductivities by 3% or less, with a coefficient's size taken as at least 86 μV/K and at most 500.", "The highest power factor is sought among the dopings of 10¹⁷ to 10²¹ per cm³ that give the coefficient the carriers' own sign, and leave the Fermi level within 0.5 eV of the gap. At 900 K it is still rising at one of those limits.", "The remaining notes are on the crystal's structure and ground state.", "Learned potentials relaxed some other structures of this formula and put them higher, and DFT didn't calculate them, so one may still be lower."]}, "run_times": {"this_property": ["r²SCAN single point, 2 runs (12 atoms): 8 s (45 k-points) and 11 s (112 k-points) on 4 vCPUs (AMD EPYC).", "r²SCAN single point with band energies (12 atoms, 45 k-points, bands at 68 k-points): 8 s on 16 vCPUs (AMD EPYC).", "r²SCAN single point with band energies, 3 runs (12 atoms, 45 k-points): from 11 s (bands at 10 k-points) to 14 s (bands at 49 k-points) on 4 vCPUs (AMD EPYC), summing to 38 s.", "r²SCAN+SOC single point with band energies, 7 runs (12 atoms, 45 k-points): from 9 s (bands at 8 k-points) to 37 s (bands at 72 k-points) on 16 vCPUs, summing to 2.3 min.", "Gaussian-process model of a hybrid's correction to the bands, 3 runs: 1 to 2 s each on 4 vCPUs (AMD EPYC), summing to 5 s.", "HSE06+SOC single point with band energies, 2 runs (12 atoms, 18 k-points, light settings): 1.8 min (bands at 12 k-points) and 2.6 min (bands at 18 k-points) on 16 vCPUs (AMD EPYC).", "r²SCAN+SOC single point with band energies, 6 runs (12 atoms, 45 k-points): from 37 s to 2.6 min (both of those: bands at 106 k-points) on 16 vCPUs (Intel Xeon), summing to 9.4 min.", "BoltzTraP2, band interpolation and Boltzmann transport, 3 runs (12 atoms, 16 bands): from 14 s to 14 s (both of those: 828 irreducible k-points) on 4 vCPUs (AMD EPYC), summing to 42 s.", "BoltzTraP2, band interpolation and search for valleys (12 atoms, 16 bands, 196 irreducible k-points): 2 s on 4 vCPUs (AMD EPYC).", "Together these used 4.5 vCPU-hours."]}}